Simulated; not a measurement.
{"formula": "C16H6F4N4", "space_group": "P2_1/c", "property": "band gap", "method": {"name": "HSE06, without phonons or spin–orbit coupling, but for the values that name the coupling", "program": "dft", "known_error": ""}, "values": {"band_gap_eV": 3.53, "gap_type": "direct", "valence_top_at": "Γ", "conduction_bottom_at": "Γ", "least_direct_gap_eV": 3.53, "band_gap_with_spin_orbit_eV": 3.53}, "structure": {"cell": {"a": 13.109, "b": 6.177, "c": 7.744, "beta": 91.19}, "sites": [["C", "4e", 0.0271, 0.0105, 0.329], ["C", "4e", 0.0769, 0.508, 0.1329], ["C", "4e", 0.1013, 0.0038, 0.4578], ["C", "4e", 0.1535, 0.5164, 0.2626], ["C", "4e", 0.2222, 0.5238, 0.3698], ["C", "4e", 0.3035, 0.5314, 0.4905], ["C", "4e", 0.3387, 0.1327, 0.1044], ["C", "4e", 0.3698, 0.7039, 0.5233], ["H", "4e", 0.3075, 0.2076, 0.6228], ["H", "4e", 0.3724, 0.636, 0.9682], ["H", "4e", 0.4934, 0.733, 0.701], ["N", "4e", 0.4191, 0.0665, 0.1973], ["N", "4e", 0.4369, 0.6383, 0.6444], ["F", "4e", 0.0556, 0.0189, 0.165], ["F", "4e", 0.1989, 0.0106, 0.4134]], "relaxed_in": "r²SCAN+rVV10", "starting_structure": "a measured one from the Crystallography Open Database"}, "ground_state": {"method": "r²SCAN+rVV10", "program": "dft", "energy_above_hull_meV_per_atom": 458, "band_gap_eV": 2.87, "magnetic_order": "none"}, "notes_on_the_results": {"notes": ["Spin–orbit coupling doesn't change the gap in r²SCAN on this structure, and so is taken not to change HSE06's.", "The remaining notes are on the crystal's structure and ground state.", "Its volume ends 6% smaller than in the measured structure from which it began. The calculation leaves out thermal and zero-point expansion."]}, "run_times": {"this_property": ["HSE06 single point with band energies (60 atoms, 18 k-points, bands at 6 k-points): 75 s on 32 vCPUs (Intel Xeon).", "r²SCAN single point, 2 runs (60 atoms): 9 s (18 k-points) and 13 s (64 k-points) on 16 vCPUs.", "r²SCAN single point with band energies, 2 runs (60 atoms, 18 k-points): 7 s (bands at 10 k-points) and 27 s (bands at 44 k-points) on 16 vCPUs.", "r²SCAN+SOC single point with band energies (60 atoms, 18 k-points, with a search for the band edges over many further k-points): 51 s on 16 vCPUs (Intel Xeon).", "Together these used 69 vCPU-minutes.", "Of these, the runs added for a study of the band edges with spin–orbit coupling (methods run: r²SCAN, r²SCAN+SOC) used 29 vCPU-minutes.", "A calculation may also rest on runs that weren't added for it."]}}